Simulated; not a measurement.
{"formula": "Cd4TeSe2S", "space_group": "I-42m", "property": "relaxed structure and formation energy", "method": {"name": "r²SCAN+rVV10", "program": "dft", "known_error": "On compounds with a large volume per atom in our tests, it missed measured formation enthalpies by 0.06 eV per atom and volumes by 1.7% on average. Its competing phases and elements may have used any of our builds. Put on one zero, their energies agreed within 0.13 meV per atom in nine of ten, but about one magnetic run in fifty ended in another state."}, "notes": ["A learned potential took the relaxation's first steps, and DFT finished it. No distortion of lower symmetry was looked for, except any that an order of spins or orbitals brings, so the crystal may be unstable against one.", "The values with spin–orbit coupling rest on a further run, with no atom moved. All the others leave it out.", "The hull is built from a list of measured and predicted phases of these elements, in the same method. Most of those were relaxed by a learned potential and then loosely by DFT, which in a few left the potential's cell as it was.", "Our list of phases has no other structure of this formula, so none was compared.", "Without spin–orbit coupling, a narrow gap in r²SCAN+rVV10 of a compound of Sb, Te, Hg or Tl can be too wide as well as too narrow.", "With spin–orbit coupling a gap in r²SCAN+rVV10 is usually too narrow, so it needn't be nearer the real one than the gap without."], "values": {"formation_energy_eV_per_atom": -0.678, "energy_above_hull_meV_per_atom": 11, "cohesive_energy_eV_per_atom": 2.72, "band_gap_eV": 1.08, "gap_is_direct": true, "least_direct_gap_eV": 1.08, "density_g_per_cm3": 5.51, "volume_Å3_per_atom": 28.91, "magnetic_order": "none", "formation_energy_with_spin_orbit_eV_per_atom": -0.674, "band_gap_with_spin_orbit_eV": 0.96, "least_direct_gap_with_spin_orbit_eV": 0.96, "dimensions_of_bonding": 3, "is_polar": false, "nearest_neighbours_Å": {"Cd–S": 2.54, "Cd–Se": 2.65, "Cd–Te": 2.8}, "neighbours": {"Cd": "1 S at 2.54 Å, 2 Se at 2.65 Å and 1 Te at 2.80 Å [CdSSe₂Te tetrahedron, angles 105 to 113°]", "Te": "4 Cd at 2.80 Å", "Se": "4 Cd at 2.65 Å", "S": "4 Cd at 2.54 Å"}, "lowest_mixture_of_other_formulas": [{"formula": "CdSe", "space_group": "P6_3mc", "share_of_atoms": 0.5, "formation_energy_eV_per_atom": -0.726, "structure_is_from": "the Materials Project"}, {"formula": "CdS", "space_group": "P6_3mc", "share_of_atoms": 0.25, "formation_energy_eV_per_atom": -0.786, "structure_is_from": "the Materials Project"}, {"formula": "CdTe", "space_group": "F-43m", "share_of_atoms": 0.25, "formation_energy_eV_per_atom": -0.517, "structure_is_from": "the Materials Project"}], "energy_above_that_mixture_meV_per_atom": 11}, "structure": {"cell": {"a": 6.148, "c": 12.239}, "sites": [["Cd", "8i", 0.2318, 0.2318, 0.6266], ["Te", "2a", 0, 0, 0], ["Se", "4d", 0, 0.5, 0.25], ["S", "2b", 0, 0, 0.5]], "relaxed_in": "r²SCAN+rVV10", "before_relaxation": {"source": "a calculated one from the Alexandria database", "space_group": "I-42m", "cell": {"a": 6.238, "c": 12.418}, "sites": [["Cd", "8i", 0.2325, 0.2325, 0.6262], ["Te", "2a", 0, 0, 0], ["Se", "4d", 0, 0.5, 0.25], ["S", "2b", 0, 0, 0.5]]}}, "notes_on_the_results": {"notes": ["Through its 1 Te, 2 Se and 1 S, Cd shares corners with 12 Cd (Cd–S/Se/Te–Cd 105 to 113°).", "The formation energy is relative to hcp Cd, trigonal Te, trigonal Se and orthorhombic S₈.", "No moments survive from a start with parallel spins.", "The band gap is direct, at Γ."]}, "run_times": {"relaxation_and_ground_state": ["The learned potential PET-MAD, first guess at the structure, which DFT may not use (8 atoms): 10 s on 4 vCPUs (AMD EPYC).", "r²SCAN+rVV10 single point, 3 runs (8 atoms): from 7 s (32 k-points) to 15 s (36 k-points, spin-polarised) on 4 vCPUs, summing to 33 s.", "r²SCAN+rVV10 relaxation (8 atoms, 36 k-points, 5 steps): 9 s on 16 vCPUs (AMD EPYC).", "r²SCAN+rVV10 single point with band energies (8 atoms, 36 k-points, bands at 49 k-points): 7 s on 16 vCPUs (AMD EPYC).", "r²SCAN+rVV10 single point with band energies (8 atoms, 36 k-points, bands at 3 k-points): 7 s on 4 vCPUs (AMD EPYC).", "r²SCAN+rVV10+SOC single point with band energies (8 atoms, 32 k-points, bands at 8 k-points): 24 s on 4 vCPUs (AMD EPYC).", "r²SCAN+rVV10+SOC single point with band energies (8 atoms, 32 k-points, with a search for the band edges over many further k-points): 3 s on one H100 GPU.", "Together these used 9.2 vCPU-minutes and 3 s of an H100."]}}